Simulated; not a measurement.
{"material": "rutile TiO₂ with 1 Ge for Ti in 8 formula units, as a (110) film at +2% biaxial strain", "wanted": "its permittivity, soft modes and gap, as a capacitor's dielectric", "series": ["rutile TiO₂ with 1 M for Ti in 8 formula units, as a (110) film at +2% biaxial strain: M changes", "rutile TiO₂ with 1 Ge for Ti in 8 formula units, as a (110) film under biaxial strain: the strain changes", "rutile TiO₂ with 1 Ge for Ti in 8 formula units, as a (hkl) film at +2% biaxial strain: the film's plane changes"], "method": "Plane-wave PAW DFT in VASP 6.6.1 (a patched build, r10), at 0 K and without spin, in a neutral periodic cell, Ti₇GeO₁₆. It has a cutoff of 600 eV, mostly the GW potentials, a correction for Pulay stress, and 16 k-points, moved a quarter of a step off Γ. The learned potential PET-MAD searched for distortions from 33 shaken starts, and PBEsol relaxed its lowest minimum. Each functional relaxed the atoms and the lattice itself, and went on downhill wherever a vibration at Γ was unstable, alone or with a strain, whose stiffness was taken from the learned potential. So only distortions with this cell's period were tried. The film is a bulk cell with no surfaces, which can stretch and shear out of its plane. Its strain is counted from the stress-free cell's lattice in the same functional, with the shear that its dopants' order gives it, and is positive in tension. Force constants are by central differences: along all 69 directions in PBEsol, and along the soft and polar ones (16 in r²SCAN+rVV10 and 12 in the LDA) in the others, with PBEsol's between the rest. Optical permittivities and Born charges are by perturbation theory, which VASP doesn't have for meta-GGAs. So each permittivity that is labelled r²SCAN+rVV10 has that functional's structure and forces, but PBEsol's optical part and Born charges on that structure. For fields of 1 MV/cm, the atoms are relaxed at fixed strain under the field's forces on their zero-field Born charges, with the symmetry that the field leaves. Gaps are on a finer mesh through Γ. A hybrid's is for the r²SCAN+rVV10 structure, as PBEsol's gap there plus the hybrid's change from it on a coarse mesh. The dielectric-dependent hybrid is PBE0 with its share of exact exchange set to 1 over PBEsol's mean optical permittivity there. In r²SCAN+rVV10 the force on an atom of Ge has a numerical ripple as it crosses the real-space grid. That was measured by sliding the whole crystal rigidly, at one k-point, and taken off the force constants, though some of it remains in the structure and in the values in a field. ", "definitions": "Permittivities are relative and at fixed strain, for one domain with classical ions at 0 K, and have no part from moving walls, hopping defects or carriers. a, b and c are the conventional axes of the ideal rutile structure, as this cell deforms them. Where it shears them, values along a, b and c are along the three perpendicular directions that lie nearest to them. A mean is a third of the trace. A numerical range is for every force constant being 0.1 eV/Å² stiffer or softer, and a permittivity is given as over a value where a direction that carries a dipole is too flat to resolve. The permittivity between two fields is the change in electric displacement over the change in field, each applied to the relaxed cell. An axis's soft mode is the lowest transverse vibration that gives at least a tenth of the ions' permittivity along it, or else the one that gives most. Where several give about a tenth, a slight change in the forces can change which that is. Even with no strain, a film's plane can split equal vibrations, and so their share. A negative frequency is an imaginary one. A polar distortion is one that allows a polarisation which the ions on their ideal sites wouldn't, and may be only a dopant's off-centring. Shifts are from the nearest ideal sites, less the anions' mean shift. Their polarisation has no part from the electrons, and includes that of the atoms that move around a dopant or vacancy, which isn't ferroelectricity. Space groups hold within 0.012 Å, and coordinations are Hoppe's effective ones. A cell's framework is the bonds of the cations on Ti's sites, up to 1.3 times each one's mean length. The cell counts as its phase while it keeps most of the ideal framework's bonds, gains few others, and keeps roughly its shape, so it may be tilted, distorted, or rebuilt around a dopant.", "known_errors": ["Against measurements, where the first method is judged by marks that were set beforehand. In these checks alone, a cell with any polar distortion counts as having a 1/ε of 0, since none of the measured crystals is ferroelectric.", "1/ε of rutile, anatase, SnO₂ and GeO₂ at room temperature, in r²SCAN+rVV10, PBEsol and the LDA: 7 values are off by a mean 27%, 31% and 21%, or with signs −23%, −31% and −19% (mark 20%). That misses.", "1/ε of rutile, titanates and BaZrO₃ under 50 K, in r²SCAN+rVV10, PBEsol and the LDA: 6 values are off by a mean 32%, 49% and 31%, or with signs −27%, −49% and −2.7% (mark 20%). That misses.", "1/ε between undoped oxides or their axes, in r²SCAN+rVV10, PBEsol and the LDA: 20 changes are off by 23%, 24% and 26% of their mean size (mark 50%); the sign is right in 20, 20 and 20 of 20 (mark 80%). That passes. Scored again afterwards, with each polar cell's own permittivity: 20 changes are off by 24%, 26% and 26% of their mean size; the sign is right in 20, 19 and 20 of 20.", "1/ε with doping or alloying, in rutile, perovskites and MgO, where Al in rutile has only a sign, in r²SCAN+rVV10, PBEsol and the LDA: 7 changes are off by 132%, 122% and 136% of their mean size (mark 50%); the sign is right in 8, 5 and 7 of 10 (mark 80%). That misses. Scored again afterwards, with each polar cell's own permittivity: 7 changes are off by 62%, 72% and 63% of their mean size; the sign is right in 8, 6 and 7 of 10.", "Anatase's soft mode under strain, with no measurement on strained rutile, in r²SCAN+rVV10, PBEsol and the LDA: 3 changes are off by 113%, 121% and 62% of their mean size (mark 50%); the sign is right in 3, 3 and 3 of 3 (mark 100%). That misses.", "SrTiO₃'s permittivity between ±1 MV/cm at room temperature, from a fit that is probably extrapolated, and which of two directions in rutile a field lowers more, in r²SCAN+rVV10, PBEsol and the LDA: 1 value is off by 39%, 54% and 17%, or with signs 39%, 54% and 17% (mark 30%); the sign is right in 1, 1 and 1 of 1 (mark 100%). That misses.", "Undoped oxides' soft modes at room temperature, in r²SCAN+rVV10, PBEsol and the LDA: 11 values are off by a mean 17%, 27% and 15%, or with signs −14%, −27% and −9% (mark 15%). That misses.", "Lattice constants from rutile to RuO₂, IrO₂ and SnO₂, in r²SCAN+rVV10, PBEsol and the LDA: 6 changes are off by 10%, 17% and 16% of their mean size (mark 20%); the sign is right in 6, 6 and 6 of 6 (mark 100%). That passes.", "Undoped oxides' lattice constants at room temperature, in r²SCAN+rVV10, PBEsol and the LDA: 12 values are off by a mean 0.2%, 0.3% and 1.2%, or with signs −0.2%, −0.3% and −1.2% (mark 0.5%). That passes.", "Undoped oxides' optical permittivity, which for the first method is PBEsol's on its structure, in r²SCAN+rVV10, PBEsol and the LDA: 7 values are off by a mean 15%, 16% and 15%, or with signs 15%, 16% and 15% (mark 10%). That misses.", "Undoped oxides' gaps, mostly optical ones, in HSE06, the dielectric-dependent hybrid, r²SCAN+rVV10, PBEsol and the LDA: 18 values are off by a mean 8%, 6%, 29%, 42% and 40%, or with signs −2.6%, 3.0%, −29%, −42% and −40% (mark 10%); 11 changes are off by 38%, 20%, 38%, 48% and 43% of their mean size (mark 50%); the sign is right in 10, 11, 10, 9 and 10 of 11 (mark 80%). That passes.", "Undoped rutile TiO₂ is much too soft here. Its permittivity in r²SCAN+rVV10 is about 270 along a and 440 along c, against a measured 90 and 167 at room temperature, and 115 and 251 at 4 K (Samara and Peercy). So it probably turns polar too readily with strain or dopants. In PBEsol even the stress-free crystal distorts, by its vibration at (½, ½, ¼), which the real one doesn't.", "A ferroelectric cell's permittivity is that of one frozen domain. So a dopant or strain that makes it more polar can lower it here, and yet raise it at room temperature, by bringing the Curie point nearer. No such permittivity has a check against measurements.", "A finer k-mesh moved a soft mode's force constant by up to 0.1 eV/Å² in rutile, anatase and SrTiO₃, which is about 3% of a permittivity of 100, and 30% of one of 1,000. Equivalent axes can differ by as much. Four cases were repeated whole on finer meshes, which moved their gaps by under 1%.", "In the first 63 repeats in Quantum ESPRESSO, with other potentials, PBEsol's 1/ε differed by a median 3%. Soft crystals differed more: KTaO₃'s permittivity was about 330 here and 2,500 there, and BaO's 109 and 75.", "A doped cell is one arrangement, and not an average over them. So the arrangement, and the cell's shape, can decide the sign of a change, and of a trend with the share.", "The learned potential slightly favours polar forms. Of the first 135 cells that were searched again from another seed, two ended lower, by 1 and 4 meV per formula unit. "], "doubts": ["Some of these results are doubtful; see the notes after them."], "static_permittivity_normal_to_the_film": {"PBEsol": 291, "LDA": 151}, "principal_static_permittivities": {"PBEsol": [191, 291, 302], "LDA": [151, 262, 530]}, "normal to the film": {"static_permittivity's_numerical_range": {"PBEsol": [227, 466], "LDA": [139, 169]}, "permittivity_between_fields_of_±1_MV_per_cm": {"PBEsol": 148, "LDA": 123}, "polarisation_gained_in_each_field_uC_per_cm2": {"PBEsol": [12.99, 12.99], "LDA": [10.8, 10.8]}, "energy_stored_in_each_field_J_per_cm3": {"PBEsol": [5.17, 5.17], "LDA": [4.91, 4.91]}}, "its_share_of_the_ions'_permittivity": {"PBEsol": [0.33, 0.33, 0.12], "LDA": [0.49, 0.49, 0.31]}, "the_cell's_lowest_and_highest_optical_vibration_per_cm": {"PBEsol": [35, 785]}, "gap_eV": {"PBEsol": 1.79, "LDA": 1.75, "HSE06": 3.41, "dielectric-dependent hybrid": 3.09}, "dielectric-dependent_hybrid's_share_of_exact_exchange": 0.139, "space_group": {"r²SCAN+rVV10": "C2/m", "PBEsol": "Cm, with a polar distortion", "LDA": "Cm, with a polar distortion"}, "a_b_c_A": {"PBEsol": [4.592, 4.592, 2.995], "LDA": [4.555, 4.555, 2.974]}, "angles_deg": {"PBEsol": [90.0, 90.0, 91.6], "LDA": [90.0, 90.0, 91.6]}, "volume_per_formula_unit_A3": {"PBEsol": 31.57, "LDA": 30.84}, "polarisation_of_the_ions'_shifts_by_formal_charges_uC_per_cm2": {"PBEsol": 9.5, "LDA": 7.0}, "as_a_film": {"energy_over_the_stress-free_cell_meV_per_formula_unit": {"PBEsol": 32.6, "LDA": 39.8}}, "changes": {"from": "rutile TiO₂ with 1 Ge for Ti in 8 formula units, as a (110) film at 0% biaxial strain", "1000 over the static permittivity normal to the film": {"PBEsol": -6.8, "LDA": -1.1, "methods_agree_on_the_sign": "yes"}, "the permittivity between fields of ±1 MV/cm normal to the film": {"PBEsol": 34.0, "LDA": -74.0, "methods_agree_on_the_sign": "no"}, "the gap, in eV": {"PBEsol": -0.08, "LDA": -0.05, "HSE06": -0.05, "dielectric-dependent hybrid": -0.04, "methods_agree_on_the_sign": "yes"}}, "second_code": {"method": "PBEsol in Quantum ESPRESSO 7.5, with PseudoDojo's norm-conserving potentials at 100 Ry, on VASP's PBEsol structure and k-points. It has its own optical permittivity, Born charges and forces, with the ions free only along VASP's responses to fields. A negative inverse means that this structure is unstable there.", "1000_over_each_principal_static_permittivity": {"VASP": [3.3, 3.4, 5.2], "Quantum ESPRESSO": [3.6, 4.3, 5.9]}, "its_pressure_less_VASP's_GPa": -0.5}, "notes_on_the_results": {"doubts": ["In PBEsol a vibration that carries a dipole is so soft that the static permittivity normal to the film is uncertain by more than 20%.", "The cell has a polar distortion in PBEsol and the LDA but not in r²SCAN+rVV10, so their static permittivities lie on opposite sides of a polar instability.", "The dopants have one of several orientations to the film, the same at every strain. In the stress-free cell, PBEsol's permittivity is 97.4 normal to this plane, and 97.4 to 184 over the planes that are equivalent without dopants or distortions.", "The two codes differ by over 25% on a principal 1/ε, since a mode so soft depends on the potentials.", "In PBEsol and the LDA the cell is polar, so its permittivity may be a frozen ferroelectric's, and far from that at room temperature."]}, "run_times": ["a search with the learned potential PET-MAD, 2 runs (24 atoms): 116 to 141 s each on 16 vCPUs (AMD EPYC).", "PBEsol permittivity and Born charges by perturbation theory in Quantum ESPRESSO (24 atoms): 2,700 s on 16 vCPUs (AMD EPYC).", "PBEsol forces on displaced atoms in Quantum ESPRESSO, 3 runs (24 atoms): 623 to 810 s each on 16 vCPUs (AMD EPYC)."]}